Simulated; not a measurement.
{"formula": "RbNa2Mn3(P2O7)2Cl", "space_group": "C2/c", "property": "Bader charges", "method": {"name": "r²SCAN+U (U = 1.7 eV on Mn), with Bader's analysis of the density", "program": "our DFT code", "known_error": "In our tests on over 100 crystals, our DFT code's and VASP's mean charges of an element differed by 0.01 e in the median, and by about 0.3 e at most, in perchlorates, where our DFT code's match a calculation with all the electrons."}, "notes": ["Sites are numbered by element in the order of the structure's list, and are given only where an element's atoms differ by 0.05 e or more.", "A Bader charge is not an oxidation state: in a salt it's usually smaller, and in an alloy it also counts how the atoms share the space.", "Our own script averages the atoms' charges, and gives any maximum of the density on a bond between two like atoms of a non-metal or metalloid to those atoms.", "The remaining notes are on the crystal's structure and ground state.", "In our tests on oxides of divalent Mn or Ni, the gap in r²SCAN with a U was mostly too narrow, by up to 1.8 eV.", "r²SCAN+U can choose the wrong magnetic order, or give one to a crystal that really has none."], "values": {"mean_charges_e": {"Rb": 0.9, "Na": 0.9, "Mn": 1.59, "P": 3.87, "O": -1.58, "Cl": -0.79}, "charges_of_unlike_sites_e": {"O1": -1.56, "O2": -1.62, "O3": -1.57, "O4": -1.59, "O5": -1.58, "O6": -1.58, "O7": -1.58}, "mean_basin_volumes_Å3": {"Rb": 26.6, "Na": 8.6, "Mn": 10.8, "P": 2.8, "O": 15.7, "Cl": 27.7}}, "structure": {"cell": {"a": 21.173, "b": 5.243, "c": 13.857, "beta": 119.55}, "sites": [["Rb", "4a", 0, 0, 0], ["Na", "8f", 0.2208, 0.0269, 0.1544], ["Mn", "4e", 0, 0.5522, 0.25], ["Mn", "8f", 0.1565, 0.0126, 0.8443], ["P", "8f", 0.1184, 0.4948, 0.6702], ["P", "8f", 0.1581, 0.4848, 0.4932], ["O", "8f", 0.0405, 0.5005, 0.6457], ["O", "8f", 0.1076, 0.4525, 0.0478], ["O", "8f", 0.1189, 0.3713, 0.8832], ["O", "8f", 0.1547, 0.2359, 0.7076], ["O", "8f", 0.1585, 0.1976, 0.4786], ["O", "8f", 0.1664, 0.2907, 0.2447], ["O", "8f", 0.2317, 0.4052, 0.0735], ["Cl", "4e", 0, 0.0403, 0.25]], "relaxed_in": "r²SCAN+U (U = 1.7 eV on Mn)", "starting_structure": "a measured one from the Crystallography Open Database"}, "ground_state": {"method": "r²SCAN+U", "program": "our DFT code", "energy_above_hull_meV_per_atom": 0, "magnetic_order": "antiferromagnetic"}, "run_times": {"this_property": ["Our DFT code, r²SCAN+U single point with Bader charges (100 atoms, 40 k-points, spin-polarised): 11 min on 32 vCPUs (AMD EPYC)."]}}